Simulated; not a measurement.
{"formula": "BaCuScS3", "space_group": "Cmcm", "property": "point defect", "of": {"defect": "Mg on Cu's site"}, "method": {"name": "HSE06 supercell at one k-point, with the atoms held where r²SCAN left them after a search in PBEsol, and corrected for its size", "program": "VASP 6.6.1, with our DFT code for the band gap and the permittivities, and pydefect 0.10.1 for the correction", "known_error": "Twenty donors' levels were 0.13 eV from measured ones on average, but the eight deeper than 0.1 eV were 0.3 off and the worst 1.2."}, "notes": ["Charges from +1 to −1 were calculated, in a supercell of 60 atoms whose images lie 9.8 Å apart. There, at one mean-value k-point, away from Γ, VASP relaxed eight defect structures with PBEsol, and then, with r²SCAN, the best at each charge that the defect held. A relaxation stops, often at its first step in the second functional, once it is predicted to gain under 4 meV more in the first or 8 meV in the second, and that gain is counted. One that runs out of steps may have up to 50 meV left. The size correction (after Kumagai and Oba) uses a static permittivity of 13.6 to 19.8 by axis.", "Only the nearest neighbours are listed, so longer bonds may be left out.", "A shallow level's depth isn't the hybrid's own, since the model takes its mass and permittivity from the study in r²SCAN.", "The remaining notes are on the crystal's structure and ground state.", "r²SCAN puts Cu's and Ag's filled d levels too high, so such a compound's gap is typically 0.6 to 1.1 eV too narrow, and can close."], "caution": "Some of these results are doubtful; see the notes after them.", "values": {"host_band_gap_eV": 1.77, "stable_charges": [1, 0], "transition_levels": [{"charges": "+1/0", "above_valence_band_eV": 1.74, "below_conduction_band_eV": 0.03, "kind": "shallow donor"}]}, "structure": {"cell": {"a": 3.894, "b": 13.446, "c": 9.804}, "sites": [["Ba", "4c", 0, 0.256, 0.25], ["Cu", "4c", 0, 0.5329, 0.25], ["Sc", "4a", 0, 0, 0], ["S", "4c", 0, 0.9375, 0.25], ["S", "8f", 0, 0.3732, 0.5544]], "relaxed_in": "r²SCAN", "starting_structure": "a calculated one from the Materials Project"}, "ground_state": {"method": "r²SCAN", "program": "our DFT code", "energy_above_hull_meV_per_atom": 0, "magnetic_order": "none"}, "notes_on_the_results": {"notes": ["VASP then ran HSE06 on two of the defect's structures and on the perfect cell, with the atoms held. Those are the states that were stable in r²SCAN or might become so, and the hybrid hasn't tested any other charge. The valence-band top is the perfect cell's highest level, moved by r²SCAN's step from its k-point to the true top, and the gap of 1.8 eV is HSE06's by our DFT code.", "As the Fermi level rises through the gap, the defect's charge goes from +1 to 0. (+1/0) is shallow: no deeper state of its electron was found, and a hydrogen-like model with a calculated band mass of 0.7 free-electron masses binds it by roughly 0.032 eV. No negative state was found to be stable in the gap.", "Counting from the valence-band top, the study from r²SCAN's energies, in the same gap, has (+1/0) shallow, about 0.032 eV from the conduction-band bottom by a hydrogen-like model.", "At a charge of +1, it has 4 S at 2.35 Å, where Cu had 4 S at 2.30 to 2.33 Å.", "In HSE06 some of the charge is in a band at a charge of 0, so that state is left out.", "At a charge of −1 the extra electrons spread widely from each of the search's usual starting structures that settled in PBEsol, whose conduction band lies too low. So three distorted starting structures were relaxed again at a k-point where that band lies 0.35 eV higher. None gave a settled structure with those electrons localised in the gap. A DX centre isn't ruled out.", "These further numbers aren't settled. A state at a charge of 0 isn't counted, since some of the charge is in a band. If it is counted, then by HSE06's own states, at +1 and 0, (+1/0) lies 0.14 eV inside the conduction band. The energy of so spread an electron depends on the cell. At its one k-point, the perfect crystal's lowest empty level lies 0.34 eV above the conduction-band bottom, and the electron gains up to 0.10 eV by exchange with itself."]}, "run_times": {"this_property": ["Our DFT code, r²SCAN single point (12 atoms, 48 k-points): 8 s on 4 vCPUs (AMD EPYC).", "Our DFT code, HSE06 single point with band energies (12 atoms, 81 k-points, bands at 1 k-point): 2.0 min on 16 vCPUs (AMD EPYC).", "Our DFT code, r²SCAN single point with band energies (12 atoms, 96 k-points, bands at 4 k-points): 14 s on 4 vCPUs (AMD EPYC).", "Our DFT code, r²SCAN DFPT Γ-point phonons, permittivity and Born charges with their ground state (12 atoms, 96 k-points, further k-points of its own for the field's response): 51 s on 16 vCPUs (AMD EPYC).", "pydefect, finite-size charge corrections, 8 runs: 2 s each on 4 vCPUs, summing to 16 s.", "Its runs, timed or not, include those on the perfect crystal, and the semilocal search for the defect's structures."]}}